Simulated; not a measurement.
{"formula": "Bi2O2Se", "space_group": "I4/mmm", "property": "relaxed structure and ground state", "method": {"name": "PBE", "program": "dft", "in_general": "The crystal is relaxed with density functional theory in a plane-wave PAW code, using PBE, a GGA functional, with spin. DFT starts from a learned potential's guess (PET-MAD or PET-OMat) where that lies near the starting structure, and from the starting structure too where the guess goes far. A few collinear magnetic orders are tried wherever a moment survives, and the relaxation keeps the starting symmetry unless such an order lowers it. All this is at 0 K, for perfectly ordered crystals, without zero-point energy, spin–orbit coupling, a Hubbard U or long-range dispersion forces.", "caveats": ["Spin–orbit coupling, which is left out, may narrow or close this gap. In our tests on 266 insulators with bismuth, pooled over methods from PBE and r²SCAN to hybrids and G₀W₀, it took 0.45 eV off the gap in the median, and up to 1.7."]}, "values": {"volume_Å3_per_atom": 19.13, "density_g_per_cm3": 9.18, "formation_energy_eV_per_atom": -0.952, "band_gap_eV": 0.4, "least_direct_gap_eV": 1.32, "magnetic_order": "none"}, "structure": {"cell": {"a": 3.926, "c": 12.408}, "sites": [["Bi", "4e", 0, 0, 0.3527], ["O", "4d", 0, 0.5, 0.25], ["Se", "2a", 0, 0, 0]], "relaxed_in": "PBE", "starting_structure": "a calculated one from the Materials Project", "before_relaxation": {"space_group": "I4/mmm", "cell": {"a": 3.891, "c": 12.249}, "sites": [["Bi", "4e", 0, 0, 0.3527], ["O", "4d", 0, 0.5, 0.25], ["Se", "2a", 0, 0, 0]]}}, "notes_on_the_results": {"notes": ["Relaxed Bi₂O₂Se: space group I4/mmm, 5 atoms in the primitive cell, 19.13 Å³ per atom, 9.18 g/cm³", "Neighbours: Bi has 4 O at 2.34 Å and 4 Se at 3.32 Å. O has 4 Bi at 2.34 Å. Se has 8 Bi at 3.32 Å. The shortest Bi–Bi distance is 3.65 Å.", "Formation energy: −0.952 eV per atom, from rhombohedral Bi (space group R-3m), O₂ molecules and trigonal Se (space group P3_121).", "Magnetism: no moments survive from a start with parallel spins.", "Band gap (PBE): 0.40 eV, indirect, from the zone-boundary point k = (0.5, 0, 0.5) to Γ. The least direct gap is 1.32 eV, at Γ. Spin–orbit coupling, which is left out, may narrow or close this gap. In our tests on 266 insulators with bismuth, pooled over methods from PBE and r²SCAN to hybrids and G₀W₀, it took 0.45 eV off the gap in the median, and up to 1.7. Here k is in the reciprocal axes of the conventional cell."]}, "run_times": {"this_calculation": ["PBE single point (5 atoms, 100 k-points, spin-polarised): 8 s on 4 vCPUs (Intel Xeon).", "PBE relaxation, 2 runs (5 atoms): 7 s (400 k-points, 4 steps) and 8 s (243 k-points, 8 steps) on 4 vCPUs (AMD EPYC).", "PBE single point with band energies, 2 runs (5 atoms, 243 k-points): 3 s (bands at 129 k-points) and 4 s (bands at 19 k-points) on 4 vCPUs.", "Together these used 2.0 vCPU-minutes."]}}